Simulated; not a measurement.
{"formula": "CaAgSb", "space_group": "Pnma", "property": "orbital make-up of the electronic states", "method": {"name": "r²SCAN, with Löwdin's projections of the states", "program": "our DFT code", "known_error": "In our tests on 61 crystals, our DFT code and VASP agreed within 0.05 eV on a centre and 1 point on a share nine times in ten, but another choice of orbitals often changes a share by 10 to 60% of itself, and typically moves a centre by 0.1 eV, or by 0.3 for an early metal's d and 0.7 for a metal's p."}, "notes": ["Our DFT code projects the states on free atoms' orbitals, made orthogonal by Löwdin's method, and our own script averages over energy, so counts and shares are approximate.", "A shell's centre is the mean energy of the middle 80% of its filled states, over all its element's atoms, and its marks are the means around their 10% and 90% points. Its count includes its share of the bonds, so a formally empty shell has one too.", "Energies are from the valence-band top, and states are counted down to −12 eV, or −17 for Sb 5s and Sb 5p. A shell may have gaps between its marks, so its centre is a mean and needn't be a level. Weight in a distant band can pull a mark far out, and the centre too.", "The shares of the highest filled and the lowest empty state are means over any states that are degenerate with them. Those within 0.3 eV can differ, since a flatter band nearby can outweigh that state.", "The rest of the states lies in shells that aren't named, such as most elements' outer s, or in no orbital, as between the atoms. Most metals' empty p shells aren't projected on, so their neighbours' counts and shares take in part of that weight.", "The empty d shell of Ca is projected on for the shares, and not for the counts.", "The d shell of Ca is wide enough to take in part of the neighbours' states, so its weight in the filled states can be too high.", "These states are calculated without spin–orbit coupling, which would split Sb 5p.", "The remaining notes are on the crystal's structure and ground state.", "A real form can lie above another if it is made at high pressure or temperature. DFT can also misrank two forms, as r²SCAN puts rutile above anatase, and hcp Co above bcc."], "caution": "The crystal's structure or ground state is in some doubt; see the notes after the results.", "structure": {"cell": {"a": 7.713, "b": 4.586, "c": 8.47}, "sites": [["Ca", "4c", 0.0222, 0.25, 0.1932], ["Ag", "4c", 0.1381, 0.25, 0.5634], ["Sb", "4c", 0.2566, 0.25, 0.8847]], "relaxed_in": "r²SCAN", "starting_structure": "a measured one from the Crystallography Open Database"}, "values": {"filled_shells": {"Ag 4d": {"electrons_per_atom": 9.9, "centre_eV": -5.42, "lower_mark_eV": -5.9, "upper_mark_eV": -4.3}, "Sb 5s": {"electrons_per_atom": 1.7, "centre_eV": -9.97, "lower_mark_eV": -10.5, "upper_mark_eV": -6.3}, "Sb 5p": {"electrons_per_atom": 4.7, "centre_eV": -2.9, "lower_mark_eV": -5.7, "upper_mark_eV": -1.3}}, "shares_within_0.3_eV_of_the_valence_band_top_percent": {"Sb 5p": 75, "Ag 4d": 12, "Ca 3d": 11, "the rest": 2}, "shares_within_0.3_eV_of_the_conduction_band_bottom_percent": {"Ca 3d": 53, "Sb 5p": 7, "Ag 4d": 3, "Sb 5s": 2, "the rest": 35}, "shares_of_the_highest_filled_state_percent": {"Sb 5p": 82, "Ag 4d": 13, "Ca 3d": 4, "the rest": 1}, "shares_of_the_lowest_empty_state_percent": {"Ca 3d": 54, "Sb 5p": 6, "Ag 4d": 3, "Sb 5s": 1, "the rest": 36}}, "ground_state": {"method": "r²SCAN", "program": "our DFT code", "energy_above_hull_meV_per_atom": 7, "magnetic_order": "none"}, "notes_on_the_results": {"notes": ["The remaining notes are on the crystal's structure and ground state.", "The crystal lies 7 meV per atom above another structure of this formula, one built by analogy with a form of CaAgAs, in space group P-62m.", "In r²SCAN, a gap as narrow as this crystal's is often half the real one, or less."]}, "run_times": {"this_property": ["Our DFT code, r²SCAN single point with density of states, 2 runs (12 atoms, 112 k-points, 672-point k-mesh for the density of states): 16 to 26 s each on 16 vCPUs (AMD EPYC).", "Of these, the runs added for the analysis of the shells used 4.3 vCPU-minutes.", "Of these, the runs added for the analysis of the band edges used 6.9 vCPU-minutes."]}}